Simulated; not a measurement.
{"formula": "LiTlCeBr6", "space_group": "P-31c", "property": "refractive index and optical absorption", "method": {"name": "r²SCAN+rVV10 by independent particles, moved to HSE06's gap, without excitons, local fields, phonons or spin–orbit coupling", "program": "dft", "known_error": "In our tests on 54 crystals with direct gaps over 1.2 eV, it missed the refractive index measured below the gap by 3% on average, while Abbe numbers were about a quarter too high, and absorption near the edge was often only half the measured."}, "notes": ["The onsets share the error of HSE06's gap. In our three tests on gaps that end in an empty f level, HSE06 without spin–orbit coupling lay 0 to 1.1 eV above the measured optical gap.", "In our tests on five halides of Tl or Pb, HSE06's gap with the coupling was 0.4 to 1.0 eV narrower than the measured one.", "The remaining notes are on the crystal's structure and ground state.", "r²SCAN leaves the 4f electron of trivalent Ce at the Fermi level, which can make an insulator a metal. A partly filled 4f shell has several states in r²SCAN, and a calculation can end in one that is up to 0.1 eV per atom above the lowest.", "Without spin–orbit coupling, the gap in r²SCAN+rVV10 of a halide of Tl or Pb is typically about 10% too narrow."], "caution": "Some of these results are doubtful; see the notes after them.", "values": {"refractive_index_at_long_wavelengths": 2.07, "electronic_permittivity": 4.28, "refractive_index_at_589_nm": 2.62, "refractive_index_at_589_nm_by_polarisation": {"across c": 2.69, "along c": 2.48}, "birefringence_at_long_wavelengths": 0.008, "birefringence_at_589_nm": 0.206, "abbe_number": null, "onset_of_direct_absorption_at_1_per_μm_eV": 1.88, "onset_above_band_gap_eV": 0.23, "onset_of_direct_absorption_at_10_per_μm_eV": 2.16, "direct_absorption_at_589_nm_per_μm": 4.6, "efficiency_of_an_ideal_solar_cell_0.5_μm_thick_by_direct_absorption_percent": 21.7}, "structure": {"cell": {"a": 7.121, "c": 13.787}, "sites": [["Li", "2c", "1/3", "2/3", 0.25], ["Tl", "2b", 0, 0, 0], ["Ce", "2d", "2/3", "1/3", 0.25], ["Br", "12i", 0.0056, 0.3734, 0.134]], "relaxed_in": "r²SCAN+rVV10", "starting_structure": "a calculated one from the Alexandria database"}, "ground_state": {"method": "r²SCAN+rVV10", "program": "dft", "energy_above_hull_meV_per_atom": 34, "magnetic_order": "none"}, "notes_on_the_results": {"notes": ["Every transition is moved up by 0.99 eV, which makes the least direct gap 1.70 eV, as in HSE06. The band gap in HSE06 is 1.66 eV, and without phonons nothing is absorbed between the two.", "The transition across r²SCAN+rVV10's least direct gap, at Γ, is forbidden or nearly so: its Kane energy 2|p|²/m is under 0.01 eV. No transition at that point up to 3.0 eV higher has a mean Kane energy of 1 eV.", "Some polarisation reaches 1 per μm at 1.84 eV, and at 1.98 eV all of them do, a spread of 0.14 eV. By axis, it is first reached at 1.98 eV across c and 1.84 eV along c.", "Up to 9 eV, the mean ε₂, smoothed by 0.1 eV, has 6 peaks, of which the lowest in energy and the most prominent are 2.8 at 2.3 eV, 2.2 at 3.1 eV, 1.9 at 5.4 eV and 5.9 at 6.5 eV.", "Light of 589 nm lies above the direct gap, so the index there is the real part of a complex one, which we haven't tested and which can change fast with the wavelength. The mean index doesn't rise from 656 nm to 486, where it is 2.39 and 1.80, so it has no Abbe number.", "Sunlight (AM1.5G) offers 23.8 mA/cm² above the band gap of 1.66 eV, of which a film 500 nm thick on a mirror, with no reflection at its front, absorbs 17.5. With only the radiative loss of a perfect absorber with that gap, a film's efficiency would be 21.7%. That is as uncertain as the absorption near the edge.", "The shift exceeds the gap that it corrects, so the strength of the absorption near the edge is uncertain. If p, d or f levels of Tl form a band edge, spin–orbit coupling mixes them, which can brighten a weak or forbidden transition, though not one that parity forbids, and can shrink the spread between polarisations. r²SCAN+rVV10 misplaces the f levels of Ce, so the transitions from or to them are unreliable.", "Spin–orbit coupling, which is left out, narrows the least direct gap by 0.15 eV, and may move the onsets by as much.", "The remaining notes are on the crystal's structure and ground state.", "Its Ce comes out tetravalent, with no moment, which is doubtful in a compound without N, O, F or Cl: in our tests Ce was trivalent in all 30 such compounds that had a gap and a measured structure, though most of their formulas ask for that. So the real crystal, if it exists, may have moments on Ce, and then a narrower gap or none, whatever the method's usual error."]}, "run_times": {"this_property": ["HSE06 single point with band energies (18 atoms, 32 k-points, bands at 1 k-point): 60 s on 32 vCPUs (AMD EPYC).", "r²SCAN+rVV10 single point with independent-particle optics (18 atoms, 75 k-points, 198 bands, k·p interpolation between the k-points): 42 s on 16 vCPUs (Intel Xeon).", "r²SCAN+rVV10 single point with independent-particle optics (18 atoms, 75 k-points, 1 k-point for the optics, 54 empty bands): 17 s on 16 vCPUs (AMD EPYC).", "Together these used 48 vCPU-minutes."]}}